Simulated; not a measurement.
{"material": "amorphous La₂Si₂O₇", "defect": "interstitial O", "method": "These results are calculated by density functional theory, in the hybrid HSE06 unless a key names another functional. The film is modelled by 6 periodic cells, with no surface, which were chosen from 8 for a low energy, a wide gap and few dangling bonds. First the learned potential PET-MAD-S 1.6 quenched them from the melt at about 70 K/ps, with springs to keep hot anions from pairing. r²SCAN then aged each by keeping whichever of over 100 local disturbances lowered it, and r²SCAN+rVV10 relaxed it to zero stress. Plain r²SCAN then relaxed its atoms once more. Each site is a random hollow of a cell. The film only relaxes about the defect, and isn't melted or annealed with it. The search can move the defect by a bond or more, and to another place at each charge. Our plane-wave PAW DFT code relaxed each charge at fixed volume and spin, first in r²SCAN (500 eV) from distorted starts and from the neighbouring charges' structures, and then in HSE06 (450 eV) from the best of those, at Γ. Spin–orbit coupling and zero-point motion are left out. Charged cells have Kumagai and Oba's correction, and vertical levels that of Gake et al., both in our own code, with the film's dielectric constants from perturbation theory in r²SCAN, at Γ in one to three of its cells.", "known_error": "In our tests, mostly on vacancies, H and main-group guests in oxides and nitrides, a site's thermodynamic level in HSE06 moved by 0.05 eV in VASP at the same structures (root mean square), by 0.2 in a cell four times as large, and by 0.2 with 60% more starts, which moved a mean of six sites by 0.1. Most hardly moved, and a few by 1 eV or more. Those starts moved HSE06's vertical levels by 0.4 eV, and formation energies in both HSE06 and r²SCAN by 0.2, apart from two sites in Si₃N₄. Where we compared them, HSE06's gaps of such cells lay from about 1.5 eV under measured ones (SiO₂ and AlN) to about 1 over (Nb₂O₅), so whether a level near an edge is in a real film's gap isn't settled.", "check_against_measurements": "In HSE06, eleven vertical levels in amorphous oxides were 0.9 eV from measured absorption, photoemission and detrapping energies (root mean square), which misses our bar of 0.6, though an absorption also has the attraction that these leave out. The error in a change was 1.2 eV, against 2.1 for predicting none. HSE06's thermodynamic levels in two silicate glasses failed against redox potentials in melts: under 80% of pairs were in order, and changes were worse than predicting none. A melt compensates each charge and these cells don't, and the errors follow the defect's charge, by about 1 eV for each unit.", "definitions": "A level is the Fermi level at which two relaxed charges are equal in energy, whatever barrier lies between them. A vertical level keeps the atoms of its first charge, and has no attraction between electron and hole. Each method's edges are its own highest filled and lowest empty levels of the same cell with nothing added. They can be tail states, and they and the film's own traps can lie on the miscoordinated atoms that a fast quench leaves. U is the level at which a charge gains an electron less that at which it loses one. It is given only at sites where every carrier is on or beside the defect, so its mean needn't be the difference of the mean levels. A carrier counts as spread if under about half of it lies in a sphere of 15 atoms' volume. So small a cell can't hold a shallow, hydrogen-like state. A state with no unpaired electron is spin-restricted. Each method has its own state of each charge, which is the lowest that it found, except that one with a spread carrier has to be 0.7 eV lower to count, and one with a carrier trapped elsewhere 0.5 eV. Charges that weren't tried can be lower, as the film itself can trap further carriers. A bond is any contact within 0.45 Å of the covalent radii's sum that no third atom bridges at over 80°. Formation energies have the Fermi level at the method's own valence edge, and exchange atoms with O₂ molecules. They leave out what the glass itself gained, where undoing the defect shows a gain. An atom's spin or share is that in its Voronoi cell.", "charges_tried": ["+1", "0", "−1", "−2"], "site": "3 of 6", "place_angstrom": [5.18, 6.67, 7.68], "the_host_cells_atoms_by_number_of_bonds_in_r2scan": {"La": {"6": 5, "7": 5, "8": 8, "9": 2}, "O": {"2": 6, "3": 41, "4": 23}, "Si": {"4": 20}}, "structure_before_relaxing_made_from_the_r2scan_host": {"lattice_angstrom": [[11.81, 0.289, 0.08], [0.31, 12.136, 0.123], [0.08, 0.119, 11.095]], "positions_angstrom": {"La1": [2.9, 0.61, 9.01], "La2": [9.07, 11.28, 7.89], "La3": [2.31, 6.81, 6.13], "La4": [4.66, 9.2, 4.37], "La5": [11.25, 7.56, 8.66], "La6": [0.6, 5.82, 1.47], "La7": [6.81, 10.69, 10.8], "La8": [9.57, 10.45, 2.65], "La9": [7.9, 5.48, 3.85], "La10": [0.97, 10.53, 6.26], "La11": [8.56, 6.99, 11.6], "La12": [9.14, 1.71, 4.58], "La13": [5.06, 5.18, 8.79], "La14": [9.19, 1.2, 11.03], "La15": [0.87, 11.96, 1.95], "La16": [0.75, 3.51, 7.18], "La17": [2.43, 9.13, 9.3], "La18": [5.68, 0.38, 2.59], "La19": [8.43, 3.97, 7.58], "La20": [3.41, 3.12, 1.04], "O21": [3.61, 7.03, 4.22], "O22": [7.1, 0.71, 9.63], "O23": [8.94, 7.86, 9.38], "O24": [3.94, 8.6, 0.26], "O25": [1.64, 11.87, 4.22], "O26": [6.65, 7.6, 4.76], "O27": [5.0, 1.09, 6.69], "O28": [6.82, 0.6, 4.6], "O29": [8.92, 9.14, 4.76], "O30": [3.34, 6.92, 8.65], "O31": [2.51, 10.79, 0.04], "O32": [4.67, 9.29, 6.69], "O33": [6.91, 8.97, 8.21], "O34": [2.03, 9.01, 4.79], "O35": [6.86, 9.89, 3.4], "O36": [3.17, 5.23, 2.19], "O37": [11.98, 10.16, 3.12], "O38": [2.94, 4.69, 10.07], "O39": [4.77, 1.83, 10.42], "O40": [10.56, 5.8, 10.9], "O41": [9.24, 3.58, 9.91], "O42": [4.37, 11.6, 4.32], "O43": [10.91, 11.25, 0.69], "O44": [5.34, 5.19, 3.84], "O45": [10.7, 5.78, 3.21], "O46": [1.29, 7.5, 2.7], "O47": [10.44, 9.49, 6.88], "O48": [10.03, 0.85, 8.82], "O49": [5.5, 2.84, 2.14], "O50": [9.65, 4.89, 5.37], "O51": [5.05, 7.22, 2.17], "O52": [1.03, 3.55, 1.19], "O53": [6.73, 11.1, 6.85], "O54": [10.39, 2.67, 6.82], "O55": [5.1, 10.7, 8.98], "O56": [7.32, 4.92, 1.54], "O57": [7.09, 2.51, 0.25], "O58": [8.72, 7.52, 6.82], "O59": [2.34, 10.97, 8.01], "O60": [1.3, 5.56, 8.09], "O61": [6.45, 3.23, 8.85], "O62": [10.83, 12.27, 6.54], "O63": [1.3, 6.91, 10.31], "O64": [0.58, 4.98, 5.29], "O65": [9.18, 10.7, 10.1], "O66": [11.88, 3.7, 9.9], "O67": [11.14, 1.9, 0.81], "O68": [4.91, 10.83, 1.3], "O69": [2.7, 1.45, 5.34], "O70": [0.65, 1.19, 7.76], "O71": [4.4, 5.44, 6.44], "O72": [7.17, 6.17, 8.38], "O73": [11.66, 9.65, 9.78], "O74": [9.96, 8.83, 0.77], "O75": [7.87, 11.76, 1.43], "O76": [10.86, 7.32, 5.41], "O77": [6.65, 8.42, 11.42], "O78": [1.23, 8.38, 7.42], "O79": [2.95, 1.18, 2.58], "O80": [3.14, 2.72, 7.54], "O81": [4.57, 3.16, 5.2], "O82": [2.78, 9.71, 2.43], "O83": [7.78, 1.22, 6.79], "O84": [5.24, 6.3, 10.8], "O85": [10.06, 0.36, 3.17], "O86": [8.05, 2.83, 2.81], "O87": [6.83, 4.41, 5.77], "O88": [8.32, 7.65, 2.77], "O89": [1.84, 1.67, 10.84], "O90": [10.46, 5.19, 8.32], "Si91": [5.71, 10.0, 7.66], "Si92": [2.77, 0.45, 4.03], "Si93": [7.58, 8.55, 3.9], "Si94": [3.86, 2.16, 6.22], "Si95": [6.98, 3.34, 1.68], "Si96": [10.54, 10.11, 10.84], "Si97": [2.23, 5.96, 9.38], "Si98": [3.55, 10.04, 1.01], "Si99": [6.31, 2.08, 9.98], "Si100": [10.89, 1.29, 7.54], "Si101": [7.85, 7.6, 8.21], "Si102": [5.18, 7.51, 0.56], "Si103": [0.5, 2.51, 0.08], "Si104": [10.47, 4.58, 9.84], "Si105": [1.49, 8.96, 3.25], "Si106": [4.2, 6.11, 3.05], "Si107": [10.94, 5.74, 4.8], "Si108": [9.76, 8.39, 5.94], "Si109": [5.27, 4.61, 5.38], "Si110": [6.45, 0.54, 6.17], "O111": [5.18, 6.67, 7.68]}}, "gap_in_hse06_ev": 5.94, "gap_in_r2scan_ev": 4.68, "levels": [{"charges": "+1/0", "above_valence_edge_in_hse06_ev": 1.19, "below_conduction_edge_in_hse06_ev": 4.75, "above_valence_edge_in_r2scan_ev": 0.57}, {"charges": "0/−1", "above_valence_edge_in_hse06_ev": 2.48, "below_conduction_edge_in_hse06_ev": 3.45, "above_valence_edge_in_r2scan_ev": 1.48}, {"charges": "−1/−2", "above_valence_edge_in_hse06_ev": 1.78, "below_conduction_edge_in_hse06_ev": 4.15, "above_valence_edge_in_r2scan_ev": 1.08}, {"charges": "0/−2", "above_valence_edge_in_hse06_ev": 2.13, "below_conduction_edge_in_hse06_ev": 3.8, "above_valence_edge_in_r2scan_ev": 1.28}], "vertical_levels": [{"from_charge": "+1", "to_charge": "0", "above_valence_edge_in_hse06_ev": 3.43, "below_conduction_edge_in_hse06_ev": 2.51}, {"from_charge": "−1", "to_charge": "−2", "above_valence_edge_in_hse06_ev": 4.41, "below_conduction_edge_in_hse06_ev": 1.53}], "u_by_charge_in_hse06_ev": {"0": 1.3, "−1": -0.7}, "states_in_hse06": [{"charge": "+1", "unpaired_electrons": 1, "carriers": "on or beside the defect", "lowest_of_the_charges_tried_at_fermi_levels": "below 1.19 eV", "formation_energy_in_hse06_ev": 0.01, "formation_energy_in_r2scan_ev": 0.51, "correction_included_in_hse06_ev": 0.19, "bonds_of_the_added_O": "Si at 1.60, La at 2.36, La at 2.77 Å", "O_atoms_that_moved_over_1.2_angstrom_and_may_have_moved_the_defect": 2, "new_bonds_between_anions": ["O72–O84 at 1.32 Å"], "atoms_with_most_spin": [{"atom": "O72", "spin": 0.65, "from_the_added_atom_angstrom": 2.6, "bonds": "O at 1.32, La at 2.77, La at 2.78 Å"}, {"atom": "O84", "spin": 0.26, "from_the_added_atom_angstrom": 3.1, "bonds": "O at 1.32, Si at 1.72, La at 2.71 Å"}], "other_minima": [{"uncorrected_energy_over_this_in_hse06_ev": 0.22, "unpaired_electrons": 1}], "unpaired_electrons_tried_in_either_method": [1, 3], "starts": {"HSE06": 2, "r²SCAN": 26}, "largest_force_ev_per_angstrom": 0.031, "relaxed_positions_of_atoms_that_moved_over_0.15_angstrom": {"La3": [2.02, 6.8, 5.86], "La9": [7.72, 5.61, 3.97], "La13": [4.93, 5.02, 8.46], "O23": [8.89, 7.66, 9.41], "O30": [3.45, 6.93, 8.75], "O37": [12.02, 10.11, 2.97], "O46": [1.22, 7.39, 2.97], "O56": [7.39, 4.82, 1.76], "O71": [4.07, 5.32, 6.27], "O72": [6.36, 5.74, 10.72], "O81": [4.52, 3.05, 5.09], "O86": [8.06, 2.47, 2.65], "O87": [6.61, 4.47, 5.86], "Si102": [5.24, 7.66, 0.65], "Si109": [5.09, 4.54, 5.3], "O111": [6.96, 6.22, 8.25]}}, {"charge": "0", "unpaired_electrons": 0, "carriers": "on or beside the defect", "lowest_of_the_charges_tried_at_fermi_levels": "above 1.19 eV and below 2.13 eV", "formation_energy_in_hse06_ev": 1.2, "formation_energy_in_r2scan_ev": 1.08, "bonds_of_the_added_O": "O at 1.46, Si at 1.64, La at 2.42 Å", "O_atoms_that_moved_over_1.2_angstrom_and_may_have_moved_the_defect": 1, "new_bonds_between_anions": ["O72–O111 at 1.46 Å"], "other_minima": [{"uncorrected_energy_over_this_in_hse06_ev": 0.15, "unpaired_electrons": 0}], "unpaired_electrons_tried_in_either_method": [0, 2], "starts": {"HSE06": 3, "r²SCAN": 25}, "largest_force_ev_per_angstrom": 0.019, "relaxed_positions_of_atoms_that_moved_over_0.15_angstrom": {"La11": [8.4, 6.93, 11.49], "La12": [9.27, 1.82, 4.5], "La17": [2.26, 9.11, 9.41], "O23": [8.96, 8.01, 9.36], "O27": [5.15, 1.31, 6.53], "O28": [6.96, 0.72, 4.47], "O29": [8.99, 9.0, 4.62], "O32": [4.84, 9.48, 6.65], "O33": [7.09, 9.42, 8.21], "O53": [6.8, 11.33, 6.74], "O55": [5.17, 10.99, 8.91], "O58": [8.58, 7.62, 6.81], "O71": [4.4, 5.58, 6.53], "O72": [7.44, 5.73, 9.06], "O73": [11.6, 9.54, 9.87], "O74": [9.75, 8.91, 0.8], "O76": [10.8, 7.22, 5.58], "O81": [4.36, 3.38, 5.2], "O83": [7.89, 1.41, 6.68], "O84": [5.09, 6.25, 10.9], "O88": [8.22, 7.48, 2.68], "Si91": [5.78, 10.31, 7.6], "Si101": [7.86, 7.98, 8.21], "Si110": [6.56, 0.74, 6.03], "O111": [6.71, 6.85, 8.47]}}, {"charge": "−1", "unpaired_electrons": 1, "carriers": "on or beside the defect", "formation_energy_in_hse06_ev": 3.69, "formation_energy_in_r2scan_ev": 2.55, "correction_included_in_hse06_ev": 0.06, "bonds_of_the_added_O": "Si at 1.65, La at 2.35 Å", "O_atoms_that_moved_over_1.2_angstrom_and_may_have_moved_the_defect": 1, "atoms_with_most_spin": [{"atom": "O111", "spin": 0.61}, {"atom": "O72", "spin": 0.37, "from_the_added_atom_angstrom": 2.1, "bonds": "Si at 1.76, La at 2.51, La at 2.54, La at 3.04 Å"}], "unpaired_electrons_tried_in_either_method": [1], "starts": {"HSE06": 1, "r²SCAN": 27}, "largest_force_ev_per_angstrom": 0.019, "relaxed_positions_of_atoms_that_moved_over_0.15_angstrom": {"La11": [8.43, 6.96, 11.5], "La12": [9.25, 1.84, 4.54], "La13": [5.13, 5.35, 8.8], "La17": [2.24, 9.08, 9.41], "O23": [8.89, 8.01, 9.41], "O27": [5.14, 1.27, 6.56], "O28": [6.93, 0.72, 4.47], "O29": [8.94, 9.01, 4.67], "O32": [4.9, 9.49, 6.65], "O33": [7.23, 9.46, 8.25], "O53": [6.85, 11.32, 6.74], "O55": [5.21, 10.96, 8.91], "O71": [4.24, 5.49, 6.48], "O72": [7.58, 6.0, 8.74], "O73": [11.59, 9.54, 9.89], "O74": [9.75, 8.92, 0.83], "O76": [10.76, 7.21, 5.55], "O81": [4.38, 3.29, 5.17], "O83": [7.88, 1.43, 6.67], "O84": [5.13, 6.27, 10.91], "O87": [6.69, 4.49, 5.87], "O88": [8.24, 7.5, 2.71], "Si91": [5.89, 10.24, 7.63], "Si101": [7.72, 7.69, 8.28], "Si109": [5.15, 4.69, 5.42], "Si110": [6.57, 0.73, 6.04], "O111": [6.12, 7.35, 8.07]}}, {"charge": "−2", "unpaired_electrons": 0, "lowest_of_the_charges_tried_at_fermi_levels": "above 2.13 eV", "formation_energy_in_hse06_ev": 5.47, "formation_energy_in_r2scan_ev": 3.63, "correction_included_in_hse06_ev": 0.32, "bonds_of_the_added_O": "Si at 1.62, Si at 1.76, La at 2.91 Å", "O_atoms_that_moved_over_1.2_angstrom_and_may_have_moved_the_defect": 2, "other_minima": [{"uncorrected_energy_over_this_in_hse06_ev": 0.1, "unpaired_electrons": 0}], "unpaired_electrons_tried_in_either_method": [0], "starts": {"HSE06": 3, "r²SCAN": 12}, "largest_force_ev_per_angstrom": 0.041, "relaxed_positions_of_atoms_that_moved_over_0.15_angstrom": {"La1": [2.74, 0.58, 8.98], "La2": [9.24, 11.01, 8.05], "La3": [2.48, 6.82, 6.19], "La4": [4.71, 9.25, 4.61], "La7": [6.65, 10.93, 10.58], "La8": [9.36, 10.45, 2.57], "La10": [0.87, 10.41, 6.12], "La11": [8.32, 7.06, 11.43], "La12": [8.93, 1.5, 4.7], "La13": [5.27, 5.51, 8.81], "La15": [0.7, 11.95, 2.1], "La17": [2.7, 9.2, 9.05], "La18": [5.54, 0.4, 2.46], "O22": [7.19, 0.92, 9.62], "O23": [8.87, 8.12, 9.23], "O27": [5.01, 0.9, 6.67], "O28": [6.64, 0.52, 4.47], "O29": [8.94, 9.0, 4.62], "O31": [2.46, 10.78, -0.19], "O32": [4.34, 9.02, 6.86], "O33": [7.15, 10.29, 8.4], "O37": [11.88, 10.14, 3.33], "O38": [3.15, 4.77, 10.11], "O39": [4.85, 1.78, 10.55], "O42": [4.26, 11.59, 4.21], "O47": [10.47, 9.39, 6.74], "O53": [6.12, 10.63, 6.26], "O55": [4.79, 10.42, 8.94], "O59": [2.15, 11.04, 7.86], "O60": [1.43, 5.49, 8.08], "O61": [6.37, 3.39, 8.95], "O65": [9.1, 10.83, 10.38], "O68": [4.75, 10.93, 1.2], "O70": [0.59, 1.3, 7.88], "O72": [7.61, 5.97, 8.61], "O73": [11.4, 9.72, 9.65], "O75": [7.8, 11.89, 1.48], "O77": [6.64, 8.77, 11.57], "O81": [4.73, 3.13, 5.34], "O82": [2.52, 9.9, 2.27], "O83": [7.71, 0.48, 6.65], "O84": [5.61, 6.6, 10.8], "O86": [8.0, 2.92, 2.95], "O88": [8.24, 7.52, 2.66], "Si91": [5.69, 9.7, 7.7], "Si98": [3.41, 10.11, 0.91], "Si102": [5.24, 7.73, 0.64], "Si110": [6.27, 0.08, 6.0], "O111": [6.33, 8.08, 7.97]}}]}